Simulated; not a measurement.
{"property": "formation energy and charge levels of a defect in a 2D semiconductor or insulator", "host": "monolayer MoS₂ (2H)", "formula": "MoS2", "defect": "Br on a site of S beside a vacancy on a site of S across the layer", "symbol": "Br_S–v_S(across)", "series": ["Atoms on a site of S, beside a vacancy on a site of S across the layer, in monolayer MoS₂, with what is put in changing", "Monolayers with Br on the site of an anion beside a vacancy on the site of an anion across the layer, with the host changing"], "method": "Plane-wave PAW DFT in our DFT code, on a free-standing monolayer that repeats only in its plane, with no symmetry and no vibrations. r²SCAN+rVV10 made 76 rough relaxations in a cell of 48 sites at one k-point, from different sites, remade bonds, random moves and net spins, and from the lowest neutral shapes among 120 relaxations in a learned potential. The search had no starts from the learned potential PET-MAD. In 3,051 other cases its starts gave a neutral form over 0.1 eV (4% of a typical gap) below the other first starts' in 1.0%, and such a form of another defect in 2.4%. That test covered only neutral states. r²SCAN+rVV10 relaxed the lowest few at each charge in the main cell of 108 sites at Γ, and HSE06, which has no dispersion here, relaxed the lowest few of those, and each charge's shape at the next. r²SCAN+rVV10 also tried HSE06's lowest. rev-vdW-DF2 relaxed only r²SCAN+rVV10's lowest, or failing that HSE06's. Each of these three functionals has its own lattice, which is held. Forces were brought under 0.025 eV/Å. The charges from −2 to +2 were tried. The screened hybrid is a single point on HSE06's structure. It is r²SCAN with a share of exact exchange that follows the sheet's calculated screening, from 6% at short range to 100% at long range. Spin–orbit coupling is only in the values that name it, which are single points with any moment along the normal. Each listed charge's lowest state in the main cell was tested by our DFT code's search for lower electronic states. A charged cell is corrected to a lone defect by our own form of the dielectric-slab correction (after Komsa and others, Phys. Rev. X 4, 031044), with r²SCAN+rVV10's static polarisabilities and the far atoms' potentials.", "lab_check_and_known_error": "This kind missed its lab check for levels, sites and ionisation energies, and passed it for the type of doping. The levels were measured by tunnelling in Mo and W dichalcogenides on substrates, while these sheets are free, and are themselves uncertain by 0.1 to 0.35 eV. With spin–orbit shifts added, HSE06's one-electron levels missed 21 measured depths by 0.30 eV on average (14% of the gap, against a mark of 10%), mostly by being shallower, and ordered 87% of clearly different pairs rightly. Its charge transition levels missed 12 by 0.29 eV (15%), the screened hybrid's by 0.27 (14%), and both ordered only 55% rightly. HSE06 had the measured type of doping in 24 of 26 cases, and the site, shape or spin in 10 of 14, some of them measured on thicker crystals, and two hosts' ionisation energies missed by 3% on average. Before doubtful measurements were set aside those were 25 of 29, 10 of 15 and, for three hosts, 6%. No formation energy was checked against a measurement. In r²SCAN+rVV10, and mostly in Mo and W dichalcogenides, a cell about twice as large moved formation energies and levels by 0.02 eV on average (under 1% of the mean energy or gap), though a shallow carrier's can move by 0.2. In that functional VASP repeated 49 formation energies to 0.02 eV on average (0.7% of their mean size), and 99 levels to under 0.01 eV (0.3% of the gap). In 59 cases from across this kind, a search with three times the starts found an HSE06 state that was over 0.1 eV lower (4% of a typical gap) at 10 of 195 charges, by up to 0.85 eV, though at none in a Mo or W dichalcogenide.", "definitions": "A defect counts as named while its guests stay near their sites and no other atom leaves its own by most of a bond. Other defects of the same atoms, such as swaps, weren't searched in full. Charge transition levels are thermodynamic, between the lowest shapes and spins found at each charge, and include the weakly screened energy of charging a sheet in vacuum. Of the band gaps, only the screened hybrid's and G₀W₀'s have that energy too, so a level just beyond another method's edge (a negative depth) can be inside a free sheet's gap. The screened hybrid's depths can be a few tenths of an eV too large, as its gap is mostly wider than G₀W₀'s and lacks spin–orbit coupling. A substrate or a dielectric would narrow the gap, and make donors and acceptors shallower. A carrier spreads over the cell if its mean weight on the outer half of the atoms is over 60% of that on all. A charge that is only such a carrier isn't counted, and a method that doesn't hold a charge has no value for its levels. A defect that is positive at mid-gap acts as a donor, and one that is negative as an acceptor, while a neutral one may still be a deep trap. There two charges are given where a level lies within 0.1 eV, and a neutral defect's spread carrier counts as given up. The screening length is 2π times the in-plane polarisability. One-electron levels are Kohn–Sham eigenvalues above that method's valence band, aligned by the far atoms with no charge correction. They're among the ten bands on either side of the last filled one, less those that spread over the cell. Without spin or spin–orbit coupling each holds two electrons. HSE06's solid reservoirs have r²SCAN+rVV10's cells, which are scaled to its own minimum unless they hold layers, chains or molecules. In a limit that is rich in one of the host's elements, the monolayer sets the other's, and no further compound is considered. A method in which the monolayer is unstable against its elements has no such limits. Heights count from the bent sheet, and nearest atoms are in Å from the defect's middle, with z along the normal. Moments are Hirshfeld's. A small v is a vacancy.", "notes": ["At the charge +2, r²SCAN+rVV10 didn't hold a further hole at the defect.", "In HSE06 the level to the charge -2 lies well inside the conduction band, and isn't listed."], "host_values": {"lattice_constants_Å": {"HSE06": [3.15], "r²SCAN+rVV10": [3.172], "rev-vdW-DF2": [3.17]}, "bonds_in_HSE06_Å": {"Mo–S": [2.39]}, "band_gap_eV": {"HSE06": 2.22, "screened hybrid": 2.75, "r²SCAN+rVV10": 1.77, "rev-vdW-DF2": 1.73, "r²SCAN+rVV10 with spin–orbit coupling": 1.73, "G₀W₀ from r²SCAN, on HSE06's structure": 2.49}, "valence_band_from_the_vacuum_eV": {"HSE06": -6.38, "screened hybrid": -6.66, "r²SCAN+rVV10": -6.16, "rev-vdW-DF2": -6.16, "r²SCAN+rVV10 with spin–orbit coupling": -6.12}, "static_screening_length_in_r²SCAN+rVV10_Å": 42.2, "formation_energy_eV_per_formula_unit": {"HSE06": -2.92, "r²SCAN+rVV10": -2.78, "rev-vdW-DF2": -2.68}}, "formation_energy_when_neutral_eV": {"from solid Br (Cmce) and α-S": {"HSE06": 4.06, "r²SCAN+rVV10": 4.15, "rev-vdW-DF2": 4.17}, "on the two limits": "They are lower bounds, since a guest's own compounds with the host's elements may form first, which can raise them by several eV.", "Mo-rich, with Br from solid Br (Cmce)": {"HSE06": 1.14, "r²SCAN+rVV10": 1.38, "rev-vdW-DF2": 1.49}, "S-rich, with Br from solid Br (Cmce)": {"HSE06": 4.06, "r²SCAN+rVV10": 4.15, "rev-vdW-DF2": 4.17}}, "energy_to_part_it_into_its_two_neutral_defects_eV": {"HSE06": 0.59, "r²SCAN+rVV10": 0.53, "rev-vdW-DF2": 0.48}, "charge_with_the_Fermi_level_at_mid_gap": {"HSE06": "0", "screened hybrid": "0", "r²SCAN+rVV10": "0", "rev-vdW-DF2": "0"}, "charges_stable_within_the_gap": {"HSE06": [1, 0, -1], "screened hybrid": [1, 0, -1]}, "charge_transition_levels": [{"transition": "(+1/0)", "from_the_vacuum_eV": {"HSE06": -5.63, "screened hybrid": -5.59, "r²SCAN+rVV10": -5.58, "rev-vdW-DF2": -5.53, "r²SCAN+rVV10 with spin–orbit coupling": -5.58}, "above_the_valence_band_eV": {"HSE06": 0.74, "screened hybrid": 1.07, "r²SCAN+rVV10": 0.58, "rev-vdW-DF2": 0.63, "r²SCAN+rVV10 with spin–orbit coupling": 0.54}, "below_the_conduction_band_eV": {"HSE06": 1.48, "screened hybrid": 1.69, "r²SCAN+rVV10": 1.19, "rev-vdW-DF2": 1.09, "r²SCAN+rVV10 with spin–orbit coupling": 1.19}}, {"transition": "(0/-1)", "from_the_vacuum_eV": {"HSE06": -4.57, "screened hybrid": -4.53, "r²SCAN+rVV10": -4.54, "rev-vdW-DF2": -4.49, "r²SCAN+rVV10 with spin–orbit coupling": -4.54}, "above_the_valence_band_eV": {"HSE06": 1.81, "screened hybrid": 2.13, "r²SCAN+rVV10": 1.62, "rev-vdW-DF2": 1.67, "r²SCAN+rVV10 with spin–orbit coupling": 1.59}, "below_the_conduction_band_eV": {"HSE06": 0.42, "screened hybrid": 0.63, "r²SCAN+rVV10": 0.15, "rev-vdW-DF2": 0.06, "r²SCAN+rVV10 with spin–orbit coupling": 0.14}}], "agreement_of_the_methods": "HSE06, r²SCAN+rVV10 and rev-vdW-DF2 agree on the sign of the formation energy from the elements, and span 0.11 eV, or 3% of the largest. HSE06, screened hybrid, r²SCAN+rVV10 and rev-vdW-DF2 agree on its charge at mid-gap. From the vacuum, the 4 functionals' (+1/0) levels span 0.10 eV, or 5% of HSE06's gap. From the vacuum, the 4 functionals' (0/-1) levels span 0.08 eV, or 4% of HSE06's gap.", "states": [{"charge": 1, "method": "HSE06", "net_spin_μB": 0, "structure": "One Br lies 0.35 Å outwards from a site of S, with 3 Mo at 2.54 Å. A site of S is empty, and around it Mo–Mo is 3.07 Å, against 3.15 Å in the perfect sheet. The two sites are 3.10 Å apart, one above the other.", "Bader_charges_e": ["Br -0.35"], "one_electron_levels_in_the_gap_eV": {"HSE06": ["1.54 (×2): empty, 71% on Mo, 28% on S"], "r²SCAN+rVV10 with spin–orbit coupling": ["0.99 (×2): empty", "1.05 (×2): empty"]}, "charge_correction_eV": 0.79, "nearest_atoms": ["Br 0.00 0.00 2.00", "Mo 0.00 -1.77 0.18", "Mo -1.54 0.89 0.18", "Mo 1.54 0.89 0.18", "S -1.53 2.62 -1.44", "S 1.53 2.62 -1.44", "S -3.03 0.01 -1.44", "S 1.51 -2.63 -1.44", "S 3.03 0.01 -1.44", "S -1.51 -2.63 -1.44", "S -3.18 0.03 1.65", "S -1.61 2.74 1.65", "S 1.62 2.74 1.65", "S -1.57 -2.77 1.65", "S 1.57 -2.77 1.65", "S 3.18 0.03 1.65"]}, {"charge": 0, "method": "HSE06", "net_spin_μB": 1, "structure": "One Br lies 0.34 Å outwards from a site of S, with 3 Mo at 2.54 Å. A site of S is empty, and around it Mo–Mo is 3.07 (×2) and 3.20 Å, against 3.15 Å in the perfect sheet. The two sites are 3.10 Å apart, one above the other.", "largest_moments_μB": ["Mo 0.61", "Mo 0.61", "Mo -0.28", "Mo -0.08"], "Bader_charges_e": ["Br -0.39"], "one_electron_levels_in_the_gap_eV": {"HSE06": ["0.67: up, filled, 70% on Mo, 29% on S", "1.92: up, empty, 73% on Mo, 26% on S", "0.13: down, filled, 67% on Mo, 32% on S", "1.93: down, empty, 73% on Mo, 26% on S", "2.15: down, empty, 68% on Mo, 31% on S"], "r²SCAN+rVV10 with spin–orbit coupling": ["0.11: filled", "0.79: filled", "1.37: empty", "1.43: empty", "1.58: empty"]}, "nearest_atoms": ["Br 0.00 0.01 2.00", "Mo 0.00 -1.76 0.18", "Mo 1.60 0.86 0.22", "Mo -1.60 0.86 0.22", "S 1.51 -2.63 -1.44", "S -1.51 -2.63 -1.43", "S 1.54 2.60 -1.41", "S -1.54 2.60 -1.41", "S 3.06 -0.01 -1.44", "S -3.06 -0.01 -1.43", "S 1.57 -2.77 1.65", "S -1.57 -2.77 1.65", "S 1.60 2.76 1.66", "S -1.60 2.76 1.66", "S 3.22 -0.01 1.68", "S -3.22 -0.01 1.68"]}, {"charge": -1, "method": "HSE06", "net_spin_μB": 2, "structure": "One Br lies 0.34 Å outwards from a site of S, with 3 Mo at 2.55 Å. A site of S is empty, and around it Mo–Mo is 3.14 Å, against 3.15 Å in the perfect sheet. The two sites are 3.10 Å apart, one above the other.", "largest_moments_μB": ["Mo 0.67", "Mo 0.67", "Mo 0.67", "Mo -0.09", "Mo -0.09", "Mo -0.09"], "Bader_charges_e": ["Br -0.43"], "one_electron_levels_in_the_gap_eV": {"HSE06": ["0.03: up, filled, 66% on Mo, 34% on S", "0.99 (×2): up, filled, 73% on Mo, 26% on S", "0.59: down, filled, 73% on Mo, 26% on S"], "r²SCAN+rVV10 with spin–orbit coupling": ["0.08: filled", "0.46: filled", "1.08: filled", "1.14: filled"]}, "charge_correction_eV": 0.73, "nearest_atoms": ["Br 0.00 0.00 2.01", "Mo 0.00 -1.81 0.22", "Mo 1.57 0.90 0.22", "Mo -1.57 0.91 0.22", "S 1.53 2.62 -1.42", "S -1.53 2.62 -1.42", "S 1.51 -2.63 -1.42", "S 3.04 0.01 -1.42", "S -1.51 -2.63 -1.42", "S -3.04 0.01 -1.42", "S 1.60 2.78 1.67", "S -1.61 -2.78 1.67", "S -1.60 2.78 1.67", "S 1.61 -2.78 1.67", "S 3.21 -0.01 1.67", "S -3.21 -0.01 1.67"], "next_states_found": [{"higher_by_eV": {"HSE06": 0.17}, "net_spin_μB": 0, "structure": "One Br lies 0.34 Å outwards from a site of S, with 3 Mo at 2.55 Å. A site of S is empty, and around it Mo–Mo is 3.07 and 3.17 (×2) Å, against 3.15 Å in the perfect sheet. The two sites are 3.10 Å apart, one above the other. Its moments are opposed (a broken-symmetry state), so this isn't a true gap between multiplets."}, {"higher_by_eV": {"HSE06": 0.31}, "net_spin_μB": 0, "structure": "One Br lies 0.38 Å outwards from a site of S, with 3 Mo at 2.55 Å. A site of S is empty, and around it Mo–Mo is 2.85, 3.17 and 3.19 Å, against 3.15 Å in the perfect sheet. The two sites are 3.10 Å apart, one above the other."}]}], "run_times": ["r²SCAN+rVV10 single point in our DFT code (48 atoms): 16 s on 4 vCPUs (AMD EPYC).", "r²SCAN+rVV10 rough relaxations of the search, up to eight in turn, in our DFT code, 22 runs (47 atoms): 28 to 1,827 s each on 4 vCPUs (AMD EPYC 9755).", "relaxations with a learned potential, and not DFT (47 atoms): 2 s on one shared H100.", "r²SCAN+rVV10 single point in our DFT code, 6 runs (107 to 108 atoms): 25 to 103 s each on 16 vCPUs (AMD EPYC, AMD EPYC 9755, Intel Xeon Platinum 8488C).", "r²SCAN+rVV10 relaxation in our DFT code, 10 runs (107 atoms): 69 to 658 s each on 16 vCPUs (AMD EPYC 9755, Intel Xeon 6975P-C).", "HSE06 single point in our DFT code (108 atoms): 13 s on one H200.", "HSE06 relaxation in our DFT code, 6 runs (107 atoms): 12 to 29 s each on one H100.", "HSE06 search for a lower electronic state in our DFT code, 4 runs (107 atoms): 28 to 46 s each on one H100.", "r²SCAN+rVV10 search for a lower electronic state in our DFT code, 5 runs (107 atoms): 310 to 1,082 s each on 16 vCPUs (AMD EPYC 9755, Intel Xeon 6975P-C).", "screened hybrid single point in our DFT code (108 atoms): 22 s on one H200.", "screened hybrid single point with a search for a lower electronic state in our DFT code, 4 runs (107 atoms): 34 to 97 s each on one H100.", "rev-vdW-DF2 single point in our DFT code (108 atoms): 21 s on 16 vCPUs (AMD EPYC).", "rev-vdW-DF2 relaxation with a search for a lower electronic state in our DFT code, 4 runs (107 atoms): 64 to 303 s each on 16 vCPUs (AMD EPYC 9755).", "r²SCAN+rVV10 spin–orbit single point in our DFT code (108 atoms): 10 s on one H200.", "r²SCAN+rVV10 spin–orbit single point with a search for a lower electronic state in our DFT code, 4 runs (107 atoms): 15 to 49 s each on one H100."]}